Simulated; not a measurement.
{"formula": "Pr2(C2O4)3·6H2O", "space_group": "P2_1/c", "property": "band gap", "method": {"name": "HSE06, without phonons or spin–orbit coupling", "program": "our DFT code", "known_error": "In our tests on crystals other than halides to which it gave 4 to 6 eV, HSE06 missed 14 measured band gaps by 0.4 eV on average, nearly always too narrow, and 28 edges of absorption by as much, either way."}, "notes": ["Real 4f levels can lie within the gap, and absorb light below it.", "Coordinates of k are in the reciprocal axes of the conventional cell.", "The remaining notes are on the crystal's structure and ground state.", "Pr is calculated as trivalent, with its 4f electrons held in the core, so their moment and levels are left out. Its PAW file is pslibrary's, regenerated with an added f projector that was set by agreement with VASP.", "Pr's filled 4f level can really lie above the anions' bands, and narrow the gap greatly. Pr₂O₃'s measured optical gap is 3.9 eV (quoted by Boust et al., arXiv:2110.00400), while in our test HSE06 gave 5.3 with Pr's 4f shell frozen."], "structure": {"cell": {"a": 9.855, "b": 8.006, "c": 10.101, "beta": 98.24}, "sites": [["Pr", "4e", 0.1856, 0.1027, 0.4397], ["H", "4e", 0.1328, 0.7258, 0.4769], ["H", "4e", 0.2555, 0.0792, 0.103], ["H", "4e", 0.2663, 0.7238, 0.4025], ["H", "4e", 0.3761, 0.5088, 0.4229], ["H", "4e", 0.406, 0.1398, 0.097], ["H", "4e", 0.3885, 0.5669, 0.2781], ["C", "4e", 0.023, 0.5828, 0.6657], ["C", "4e", 0.0835, 0.0888, 0.736], ["C", "4e", 0.4928, 0.522, 0.0735], ["O", "4e", 0.0047, 0.1699, 0.9381], ["O", "4e", 0.0557, 0.0081, 0.6277], ["O", "4e", 0.1273, 0.4949, 0.698], ["O", "4e", 0.1879, 0.175, 0.7663], ["O", "4e", 0.185, 0.7113, 0.918], ["O", "4e", 0.3137, 0.1356, 0.0455], ["O", "4e", 0.3762, -0.0036, 0.6077], ["O", "4e", 0.4034, 0.604, 0.3719], ["O", "4e", 0.4025, 0.0724, 0.3526]], "relaxed_in": "r²SCAN+rVV10", "starting_structure": "a measured one from the Crystallography Open Database"}, "values": {"band_gap_eV": 5.26, "gap_type": "direct", "valence_top_at": "zone-boundary point k = (0.5, 0, 0)", "conduction_bottom_at": "zone-boundary point k = (0.5, 0, 0)", "least_direct_gap_eV": 5.26}, "ground_state": {"method": "r²SCAN+rVV10", "program": "our DFT code", "energy_above_hull_meV_per_atom": 29, "band_gap_eV": 3.92, "magnetic_order_without_4f_moments": "none"}, "run_times": {"this_property": ["Our DFT code, HSE06 single point with band energies (76 atoms, 8 k-points, bands at 4 k-points): 5.5 min on 32 vCPUs (AMD EPYC)."]}}